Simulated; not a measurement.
{"formula": "AgMgAsO4", "space_group": "I-4", "property": "point defect", "of": {"defect": "Cr on Mg's site"}, "method": {"name": "DD-RSH-CAM supercell at one k-point, with the atoms held where r²SCAN left them after a search in PBEsol, and corrected for its size", "program": "VASP 6.6.1, with our DFT code for the band gap and the permittivities, and pydefect 0.10.1 for the correction", "known_error": "Only four levels of V to Ni in semiconductors were checked, which were 0.5 eV from measured ones on average and up to 1.2."}, "notes": ["Charges from +4 to 0 were calculated, in a supercell of 56 atoms whose images lie 10.5 Å apart. There, at one mean-value k-point, away from Γ, VASP relaxed 25 defect structures with PBEsol, and then, with r²SCAN, the best at each charge that the defect held. A relaxation stops, often at its first step in the second functional, once it is predicted to gain under 4 meV more in the first or 8 meV in the second, and that gain is counted. One that runs out of steps may have up to 50 meV left. The size correction (after Kumagai and Oba) uses a static permittivity of 5.5 to 7.8 by axis.", "Only the nearest neighbours are listed, so longer bonds may be left out.", "In our tests on nine oxides of Zn, Cd or main-group metals, DD-RSH-CAM's gap was always wider than the measured one, by 0.7 eV on average. So this gap may be too wide, and levels may lie nearer one edge or both than is given.", "The remaining notes are on the crystal's structure and ground state.", "r²SCAN puts Cu's and Ag's filled d levels too high, so such a compound's gap is typically 0.8 to 1.5 eV too narrow, and can close."], "caution": "Some of these results are doubtful; see the notes after them.", "values": {"host_band_gap_eV": 6.16, "stable_charges": null, "transition_levels": [{"charges": "+4/+2", "above_valence_band_eV": null, "below_conduction_band_eV": null}, {"charges": "+2/+1", "above_valence_band_eV": null, "below_conduction_band_eV": null}, {"charges": "+1/0", "above_valence_band_eV": null, "below_conduction_band_eV": null}]}, "structure": {"cell": {"a": 5.25, "c": 7.857}, "sites": [["Ag", "2a", 0, 0, 0], ["Mg", "2b", 0, 0, 0.5], ["As", "2c", 0, 0.5, 0.25], ["O", "8g", 0.1494, 0.2806, 0.3713]], "relaxed_in": "r²SCAN", "starting_structure": "a calculated one from the Alexandria database"}, "ground_state": {"method": "r²SCAN", "program": "our DFT code", "energy_above_hull_meV_per_atom": 55, "magnetic_order": "none"}, "notes_on_the_results": {"notes": ["VASP then ran DD-RSH-CAM on five of the defect's structures and on the perfect cell, with the atoms held. Those are the states that were stable in r²SCAN or might become so, with any other spin that lay lowest in PBEsol but that neither of the two could hold, and the hybrid hasn't tested any other charge. The valence-band top is the perfect cell's highest level, moved by r²SCAN's step from its k-point to the true top, and the gap of 6.2 eV is DD-RSH-CAM's by our DFT code. DD-RSH-CAM's share of exact exchange falls from 100% at short range to 35% at long range, which is the inverse of the crystal's electronic permittivity, and is half way between at 0.4 Å.", "As the Fermi level rises through the gap, the defect's charge seems to go from +4 to +2, then +1, then 0. (+4/+2) isn't settled: at a charge of +3, a further electron may well be held like the one before it, but this method can't show by how much. Whatever that state's energy, the charges +4 and +2 cross 0.52 eV above the valence-band top and 5.64 eV below the conduction-band bottom. The charge of +2 may not be stable at all, since the state at a charge of +3 may lie lower. (+2/+1) isn't settled, and came out 0.73 eV above the valence-band top and 5.43 eV below the conduction-band bottom. (+1/0) isn't settled, and came out 3.52 eV above the valence-band top and 2.64 eV below the conduction-band bottom. No negative state was found to be stable in the gap.", "Counting from the valence-band top, the study from r²SCAN's energies, in HSE06's gap of 3.5 eV, has (+2/+1) at 0.71 eV; (+1/0) at 2.35 eV. That puts (+2/+1) 2.81 eV and (+1/0) 1.16 eV below HSE06's conduction-band bottom.", "At a charge of +4, with four unpaired electrons and 47% of the atoms' spin on one Cr, it has 4 O at 1.78 Å, where Mg had 4 O at 1.95 Å. At a charge of +2, with two unpaired electrons and 94% of the atoms' spin on one Cr, it has 4 O at 1.79 Å, where Mg had 4 O at 1.95 Å. At a charge of +1, with three unpaired electrons and 97% of the atoms' spin on one Cr, it has 4 O at 1.87 to 1.92 Å, where Mg had 4 O at 1.95 Å. At a charge of 0, with four unpaired electrons and 98% of the atoms' spin on one Cr, it has 4 O at 2.00 Å, where Mg had 4 O at 1.95 Å.", "At a charge of +4, DD-RSH-CAM leaves a force of 1.5 eV/Å, net of any in the perfect cell, on an atom, so that state might gain up to some tenths of an eV by relaxing.", "Where Cr has a partly filled d or f shell, its levels are less sure, since its structures and spins come from semilocal functionals, and a hybrid too can misplace such a shell. No run was made at a negative charge, since the search stops where PBEsol shows no level of the defect's own for more electrons, so such a state isn't ruled out."]}, "run_times": {"this_property": ["Our DFT code, r²SCAN DFPT permittivity and Born charges with their ground state (7 atoms, 5×5×5 k-mesh, further k-points of its own for the field's response): 24 s on 4 vCPUs (AMD EPYC).", "Our DFT code, RPA@r²SCAN dielectric matrix at one q-point with its ground state (7 atoms, 9 k-points, 972 empty bands, 150 eV screening cutoff): 10 s on 16 vCPUs (AMD EPYC).", "Our DFT code, DD-RSH-CAM single point (7 atoms, 5×5×5 k-mesh): 41 s on 16 vCPUs (Intel Xeon).", "Our DFT code, DD-RSH-CAM's screened stand-in single point with band energies (7 atoms, 5×5×5 k-mesh, bands at 1 k-point): 55 s on 16 vCPUs (Intel Xeon).", "Our DFT code, r²SCAN single point (7 atoms, 72 k-points): 6 s on 4 vCPUs (AMD EPYC).", "Our DFT code, HSE06 single point with band energies (7 atoms, 5×5×5 k-mesh, bands at 1 k-point): 24 s on 16 vCPUs (AMD EPYC).", "Our DFT code, r²SCAN single point with band energies (7 atoms, 6×6×6 k-mesh, bands at 4 k-points): 8 s on 4 vCPUs (AMD EPYC).", "Our DFT code, r²SCAN DFPT Γ-point phonons, permittivity and Born charges with their ground state (7 atoms, 5×5×5 k-mesh, further k-points of its own for the field's response): 15 s on 16 vCPUs (AMD EPYC).", "pydefect, finite-size charge corrections, 29 runs: 2 to 4 s each on 4 vCPUs, summing to 64 s.", "Its runs, timed or not, include those on the perfect crystal, and the semilocal search for the defect's structures."]}}